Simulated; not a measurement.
{"formula": "CuTi2S4", "space_group": "R-3m", "property": "surface energy and work function", "of": {"face": "(0 0 0 1)", "termination": "half a plane of Ti, with Cu at 0.70 Å and 3 S at 1.46 Å beneath it as cut"}, "method": {"name": "r²SCAN on a slab", "program": "dft", "known_error": "In our r²SCAN tests on four faces of Fe and Ni, work functions were 0.25 to 1.0 eV too low, and Fe's mean surface energy matched measurement; other magnets' are untested."}, "notes": ["The slab was started in the crystal's magnetic order, and no other was tried at the face.", "The surface stress is rough: in our test on one face of a metal, it went from 0.8 to 1.9 N/m with the mesh and the thickness.", "The moments are sizes, for each element's outermost atoms, however deep those lie. Each is within a sphere whose radius is about 0.4 of its atom's shortest bond, so a change in that bond at the face changes the value by that alone.", "The cut leaves half of one plane on each side, and a face that ends in a whole plane can have very different values.", "The cut breaks 7.0 Ti–S (2.43 Å) and 4.7 Cu–S (2.25 Å) bonds per nm², for the two new faces together.", "The slab is bare and stoichiometric. A learned potential (PET-OMat) chose its cut and starting positions, from which r²SCAN relaxed it. A reconstruction may have been missed, and no other thickness was tried.", "The remaining notes are on the crystal's structure and ground state.", "A real form can lie above another if it is made at high pressure or temperature. DFT can also misrank two forms, as r²SCAN puts rutile above anatase, and hcp Co above bcc.", "Without a U, r²SCAN can turn an insulating sulfide or selenide with moments into a metal, as r²SCAN did GaV₄S₈ in our tests, though most such metals had no gap in HSE06 either.", "r²SCAN can give a metal moments that are too large, or that the real one lacks, and can choose the wrong order."], "caution": "The crystal's structure or ground state is in some doubt; see the notes after the results.", "structure": {"cell": {"a": 7.022, "c": 34.694}, "sites": [["Cu", "6c", 0, 0, 0.1465], ["Cu", "6c", 0, 0, 0.3127], ["Ti", "3a", 0, 0, 0], ["Ti", "3b", 0, 0, 0.5], ["Ti", "18h", 0.1662, 0.8338, 0.2511], ["S", "6c", 0, 0, 0.2115], ["S", "6c", 0, 0, 0.3767], ["S", "18h", 0.1593, 0.8407, 0.5422], ["S", "18h", 0.1603, 0.8397, 0.9563]], "relaxed_in": "r²SCAN", "starting_structure": "a measured one from the Crystallography Open Database", "slab": {"atoms": 56, "thickness_A": 11.6, "surface_cell": {"a": 7.02, "b": 12.16, "gamma": 90.0}}}, "values": {"surface_energy_J_per_m2": 0.85, "work_function_eV": 4.32, "tensile_surface_stress_averaged_over_directions_N_per_m": -1.0, "outer_atoms_move_out_from_slab_middle_A": {"Ti": -0.42}, "moment_within_spheres_of_topmost_atoms_μB": {"Ti": 0.71}, "their_moment_within_spheres_in_the_crystal_μB": {"Ti": 0.15}}, "ground_state": {"method": "r²SCAN", "program": "dft", "energy_above_hull_meV_per_atom": 22, "magnetic_order": "ferromagnetic", "kind_of_order_is_decided_in_this_method": false}, "notes_on_the_results": {"notes": ["Another cut of this face gives 0.9 J/m², as the mean of its two sides.", "Another cut of this face gives 0.86 J/m².", "The remaining notes are on the crystal's structure and ground state.", "The crystal lies 22 meV per atom above another structure of this formula, a measured one (COD 4311684) in space group Fd-3m.", "The magnetic order is undecided, since the lowest states are too close to rank with confidence."]}, "run_times": {"this_property": ["The learned potential PET-OMat, first guess at the structure, which DFT may not use (28 atoms): 16 s on 4 vCPUs (AMD EPYC).", "The learned potential PET-OMat, screening and relaxations of candidate slabs, 4 runs: from 64 s (at most 96 atoms, 1 face) to 3.7 min (at most 146 atoms, 4 faces) on 16 vCPUs, summing to 9.5 min.", "r²SCAN relaxation in a fixed cell, 8 runs (spin-polarised, cell with vacuum): from 2.2 min to 9.9 min (both of those: 56 atoms, 18 k-points, 6 steps) on 16 vCPUs, summing to 41 min.", "r²SCAN single point, 10 runs (spin-polarised): from 57 s (28 atoms, 64 k-points, cell with vacuum) to 10 min (28 atoms, 480 k-points) on 16 vCPUs (Intel Xeon), summing to 62 min.", "Together these used 30 vCPU-hours.", "These runs were for 6 cuts of its faces together."]}}